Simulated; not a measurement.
{"formula": "SmTiO3", "space_group": "Pnma", "property": "band gap and magnetic moments under pressure", "method": {"name": "r²SCAN+U (U = 1.4 eV on Ti), from cells of slightly less and more volume with the shape and atoms relaxed, at 0 K", "program": "our DFT code", "known_error": "In our tests of r²SCAN on nine mostly stiff crystals without moments, the gap's dE/d ln V was on average 1.0 eV from the measured one and its dE/dP 7 meV per GPa, though a soft crystal's error per GPa can be many times that, and those tests say nothing of a magnet's slopes; none of those tests used our PAW files with 4f in the core."}, "notes": ["With 4f held in the core, the band edges are those of the other electrons, and the real crystal may have a 4f level between them.", "The remaining notes are on the crystal's structure and ground state.", "Sm is calculated as trivalent, with its 4f electrons held in the core, so their moment and levels are left out. Its PAW file is pslibrary's, regenerated with an added f projector that was set by agreement with VASP.", "Sm's empty 4f level may really lie below the conduction band, and narrow the gap.", "r²SCAN+U can choose the wrong magnetic order, or give one to a crystal that really has none.", "A U can give moments to a compound with one d electron that really has none, as it does the metal SrVO₃, and VO₂, whose ions really pair."], "caution": "The crystal's structure or ground state is in some doubt; see the notes after the results.", "structure": {"cell": {"a": 5.774, "b": 7.699, "c": 5.422}, "sites": [["Sm", "4c", 0.0712, 0.25, 0.4787], ["Ti", "4a", 0, 0, 0], ["O", "4c", 0.4668, 0.25, 0.6108], ["O", "8d", 0.1937, 0.5524, 0.6955]], "relaxed_in": "r²SCAN+U (U = 1.4 eV on Ti)", "starting_structure": "a calculated one from the Materials Project"}, "values": {"gap_slope_with_pressure_meV_per_GPa": -11.6, "gap_slope_with_log_volume_eV": 2.18, "least_direct_gap_slope_with_log_volume_eV": 2.07, "log_moment_slope_with_log_volume": 0.09, "hydrostatic_bulk_modulus_GPa": 188}, "ground_state": {"method": "r²SCAN+U", "program": "our DFT code", "energy_above_hull_meV_per_atom": 0, "band_gap_eV": 1.1, "magnetic_order_without_4f_moments": "ferromagnetic"}, "notes_on_the_results": {"notes": ["With 2% less and more volume (steps of 0.02 in ln V), and the shape and atoms relaxed, in the same magnetic order, the pressure changes by +3.93 and −3.58 GPa, which is a bulk modulus of 188 GPa. Each 1% of volume changes a by 0.27%, b by 0.37% and c by 0.36%.", "The r²SCAN+U gap changes by −42 meV when squeezed and by +45 meV when stretched, so dE/d ln V is 2.18 eV and dE/dP is −11.6 meV per GPa.", "The least direct gap changes by −39 meV when squeezed and by +44 meV when stretched, so its dE/d ln V is 2.07 eV and its dE/dP is −11.0 meV per GPa.", "The integral of the spin density's size, which is 0.21 μB per atom, changes by −0.18% when squeezed and by +0.18% when stretched, so d ln m/d ln V is 0.09. The net moment doesn't change.", "The remaining notes are on the crystal's structure and ground state.", "The lowest calculated mixture of competing phases rests on the fitted energy of Ti, with which that metal's compounds are usually off by 0.1 eV for each of its atoms, and seldom by over 0.3. Alloys and other metal-rich compounds of Ti are left out in r²SCAN+U, and one of them might lower the mixture."]}, "run_times": {"this_property": ["Our DFT code, r²SCAN+U relaxation in a fixed cell, 8 runs (20 atoms, 160 k-points, spin-polarised): from 19 s (1 step) to 56 s (5 steps) on 16 vCPUs (AMD EPYC), summing to 5.1 min.", "Our DFT code, r²SCAN+U single point with band energies, 3 runs (20 atoms, 160 k-points, bands at 46 k-points, spin-polarised): 18 to 20 s each on 16 vCPUs (AMD EPYC), summing to 57 s.", "Together these used 97 vCPU-minutes."]}}